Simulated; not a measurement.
{"formula": "KLaTe2", "space_group": "R-3m", "property": "lattice thermal conductivity", "of": {"temperature_K": 300}, "method": {"name": "the phonons' Boltzmann equation with three-phonon, four-phonon and isotope scattering, and wave-like tunnelling between branches, on forces from r²SCAN+rVV10", "program": "The DFT code, phono3py 4.13 and FourPhonon 1.3, with our own scripts for the force constants", "known_error": "In our test of r²SCAN near 300 K on 44 crystals that are bonded in three dimensions, it lay typically 13% above single crystals' measured values and 50% above polycrystals', and one in ten was off by a factor of 2."}, "notes": ["The conductivity is a mean over directions, for the perfect lattice as it is at 0 K, whether or not that survives to this temperature.", "The force constants were fitted to the forces in 108 randomly displaced supercells, with Born charges found by perturbation theory with r²SCAN.", "The strongest bonds set the cubic forces' share, which says little of a loosely held atom.", "The carriers' medians are weighted by the heat that each mode carries, and that of the free path needn't be the product of the other two. These medians follow whichever modes still carry the heat, so more scattering can raise them.", "The carriers' speed along a direction is only its part that way, and the figures that name no direction are of the mean.", "Branches are counted from the lowest at each wavevector.", "The phonons' mesh has 3,969 wavevectors, and a listed mode's share of the heat is that of all its equivalent wavevectors together. The modes nearest Γ also stand for the longer waves that the mesh misses, so their shares, and those of the lowest frequencies, depend on the mesh.", "Tunnelling between branches is in the conductivity, and is left out of the shares of the heat and of the medians.", "The grains' walls are taken to scatter every phonon. The values by axis within one grain include tunnelling.", "Wavevectors q are in the reciprocal axes of the conventional cell.", "The values leave out spin–orbit coupling.", "The remaining notes are on the crystal's structure and ground state.", "The gap in r²SCAN+rVV10 is typically 20 to 30% too narrow, by our tests.", "With spin–orbit coupling a gap in r²SCAN+rVV10 is usually too narrow, so it needn't be nearer the real one than the gap without."], "caution": "Some of these results are doubtful; see the notes after them.", "values": {"conductivity_W_per_m_K": 3.0, "conductivity_by_axis_W_per_m_K": {"a": 3.6, "b": 3.6, "c": 1.8}, "isotopically_pure_conductivity_W_per_m_K": 3.0, "conductivity_in_100_nm_grains_W_per_m_K": 2.3, "conductivity_by_axis_within_one_100_nm_grain_W_per_m_K": {"a": 2.8, "b": 2.8, "c": 1.4}, "frequency_below_which_heat_is_carried_in_100_nm_grains_cm-1": {"50%": 52, "90%": 104}, "percent_of_heat_by_the_lowest_three_branches_in_100_nm_grains": 74, "lattice_thermal_diffusivity_mm2_per_s": 2.8, "isochoric_heat_capacity_MJ_per_m3_K": 1.06, "heat_carriers": {"median_free_path_nm": 23, "median_speed_km_per_s": 1.4, "median_lifetime_ps": 15, "percent_of_heat_capacity_that_carries_half_the_heat": 6.3}, "heat_carriers_along_the_best_direction": {"median_speed_km_per_s": 1.1, "median_lifetime_ps": 15, "percent_of_heat_capacity_that_carries_half_the_heat": 3.7}, "heat_carriers_along_the_worst_direction": {"median_speed_km_per_s": 0.81, "median_lifetime_ps": 14, "percent_of_heat_capacity_that_carries_half_the_heat": 3.8}, "frequency_below_which_heat_is_carried_cm-1": {"50%": 49, "90%": 98}, "percent_of_heat_by_frequency_cm-1": {"0 to 20": 11, "20 to 40": 24, "40 to 60": 33, "60 to 80": 13, "80 to 100": 10, "100 to 120": 6, "over 120": 4}, "percent_of_heat_by_branch": {"1": 23, "2": 29, "3": 27, "4": 5, "5": 5, "6": 3, "7 to 12": 9}, "modes_that_carry_the_most_heat": [{"branch": 1, "at": "q = (0, 1/21, 1/3)", "equivalent_wavevectors": 6, "frequency_cm-1": 10, "speed_km_per_s": 1.8, "lifetime_ps": 160, "percent_of_heat": 1.2}, {"branch": 3, "at": "q = (1/21, 0, 0)", "equivalent_wavevectors": 6, "frequency_cm-1": 14, "speed_km_per_s": 3.6, "lifetime_ps": 38, "percent_of_heat": 1.1}, {"branch": 2, "at": "q = (1/21, 0, 1/3)", "equivalent_wavevectors": 6, "frequency_cm-1": 10, "speed_km_per_s": 1.8, "lifetime_ps": 120, "percent_of_heat": 0.9}, {"branch": 2, "at": "q = (2/21, 0, 1/3)", "equivalent_wavevectors": 6, "frequency_cm-1": 15, "speed_km_per_s": 1.6, "lifetime_ps": 180, "percent_of_heat": 0.8}, {"branch": 3, "at": "q = (1/21, 1/21, 0)", "equivalent_wavevectors": 6, "frequency_cm-1": 23, "speed_km_per_s": 3.4, "lifetime_ps": 32, "percent_of_heat": 0.7}, {"branch": 2, "at": "q = (1/21, 0, 0)", "equivalent_wavevectors": 6, "frequency_cm-1": 8, "speed_km_per_s": 2.2, "lifetime_ps": 57, "percent_of_heat": 0.6}, {"branch": 3, "at": "q = (0, 0, 1/3)", "equivalent_wavevectors": 2, "frequency_cm-1": 13, "speed_km_per_s": 2.8, "lifetime_ps": 74, "percent_of_heat": 0.6}, {"branch": 2, "at": "q = (1/21, 1/21, 1/3)", "equivalent_wavevectors": 12, "frequency_cm-1": 16, "speed_km_per_s": 2.3, "lifetime_ps": 28, "percent_of_heat": 0.5}], "heat_capacity_weighted_anharmonic_linewidth_percent_of_frequency": 1.4, "cubic_forces_at_classical_thermal_displacements_percent_of_harmonic": 23, "four_phonon_percent_of_heat_carrying_phonons_scattering": 13, "tunnelling_percent_of_conductivity": 2}, "structure": {"cell": {"a": 4.686, "c": 24.219}, "sites": [["K", "3a", 0, 0, 0], ["La", "3b", 0, 0, 0.5], ["Te", "6c", 0, 0, 0.2402]], "relaxed_in": "r²SCAN+rVV10", "starting_structure": "a measured one from the Crystallography Open Database"}, "ground_state": {"method": "r²SCAN+rVV10", "program": "dft", "energy_above_hull_meV_per_atom": 0, "magnetic_order": "none"}, "notes_on_the_results": {"notes": ["The conductivity would be 19% higher without four-phonon scattering, and 1% lower in the relaxation-time approximation.", "Our own correction for the longest sound waves, which phono3py's mesh samples poorly, gives 3% of the conductivity.", "By the fitted force constants, the lowest optical mode at Γ is 89 cm⁻¹, moving the atoms mostly perpendicular to c, with 100% of its kinetic energy on Te; and the lowest mode of the waves that double the cell, at q = (0, 0, 3/2), is 31 cm⁻¹, moving the atoms mostly perpendicular to c, with 59% of its kinetic energy on Te and 41% on La. Under 40 cm⁻¹ the fit can be off by tens of cm⁻¹, and can hide a weak instability. A mode can be low because its atoms are heavy, so these shares needn't show which atom is held most loosely.", "A separate calculation of its harmonic spectrum, by frozen waves, found no imaginary mode at its own wavevectors."]}, "run_times": {"this_property": ["Drawing of randomly displaced supercells: 1 s on 4 vCPUs (AMD EPYC).", "r²SCAN+rVV10 single point, 74 runs: from 12 s (16 atoms, 2×2×2 k-mesh) to 33 s (24 atoms, 8 k-points) on 4 vCPUs (AMD EPYC), summing to 28 min.", "r²SCAN+rVV10 single point, 38 runs: from 10 s (28 atoms, 2×2×2 k-mesh) to 24 s (32 atoms, 18 k-points) on 16 vCPUs (AMD EPYC), summing to 8.7 min.", "r²SCAN DFPT permittivity and Born charges with their ground state (4 atoms, 108 k-points, further k-points of its own for the field's response): 37 s on 4 vCPUs (AMD EPYC).", "phono3py and FourPhonon, phonon Boltzmann transport with three-phonon scattering and randomly sampled four-phonon processes, after a fit of force constants to given forces (4 atoms, 3,969 three-phonon q-points): 3.3 min on 16 vCPUs (AMD EPYC).", "Together these used 5.1 vCPU-hours."]}}